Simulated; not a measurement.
{"formula": "Ti8AlSb2", "space_group": "C2/m", "property": "relaxed structure and formation energy", "method": {"name": "r²SCAN", "program": "dft", "known_error": "On alloys and other crystals with few anions or none in our tests, it missed measured formation enthalpies by 0.05 eV per atom and volumes by 1.5% on average. Its competing phases and elements may have used any of our builds. Put on one zero, their energies agreed within 0.13 meV per atom in nine of ten, but about one magnetic run in fifty ended in another state."}, "notes": ["A learned potential took the relaxation's first steps, and DFT finished it. No distortion of lower symmetry was looked for, except any that an order of spins or orbitals brings, so the crystal may be unstable against one.", "The values with spin–orbit coupling rest on a further run, with no atom moved and the spins started along c. All the others leave it out.", "The hull is built from a list of measured and predicted phases of these elements, in the same method. Most of those were relaxed by a learned potential and then loosely by DFT, which in a few left the potential's cell as it was.", "In our tests the cohesive energies of 22 transition metals missed by 0.4 eV per atom on average, and a compound carries its elements' errors in proportion.", "The states at the Fermi level are averaged over about 0.1 eV.", "A label such as Ti1 counts that element's sites, in the structure's order.", "The formation energy is relative to ω-Ti (lower in r²SCAN than its usual form), fcc Al and rhombohedral Sb.", "Our list of phases has no other structure of this formula, so none was compared.", "r²SCAN can give a metal moments that are too large, or that the real one lacks, and can choose the wrong order."], "caution": "Some of these results are doubtful; see the notes after them.", "values": {"formation_energy_eV_per_atom": -0.355, "energy_above_hull_meV_per_atom": 71, "cohesive_energy_eV_per_atom": 4.55, "band_gap_eV": 0.0, "states_at_fermi_level_per_eV_per_atom": 0.53, "unenhanced_sommerfeld_coefficient_mJ_per_K2_per_mol_of_atoms": 1.25, "density_g_per_cm3": 5.46, "volume_Å3_per_atom": 18.08, "magnetic_order": "antiferromagnetic", "kind_of_order_is_decided_in_this_method": true, "net_moment_μB_per_formula_unit": 0.0, "formation_energy_with_spin_orbit_eV_per_atom": -0.354, "band_gap_with_spin_orbit_eV": 0.0, "states_at_fermi_level_with_spin_orbit_per_eV_per_atom": 0.53, "dimensions_of_bonding": 3, "is_polar": false, "nearest_neighbours_Å": {"Ti–Ti": 2.72, "Ti–Al": 2.8, "Ti–Sb": 2.82}, "neighbours": {"Ti1": "8 Ti at 2.72 to 3.15 Å, 2 Sb at 2.82 Å and 1 Al at 2.93 Å", "Ti2": "8 Ti at 2.77 to 3.33 Å, 3 Sb (1 at 2.83 and 2 at 2.84 Å) and 1 Al at 2.95 Å [cuboctahedron]", "Ti3": "2 Al at 2.91 Å, 7 Ti (6 at 2.94 to 2.98 and 1 at 3.33 Å) and 3 Sb (2 at 2.95 and 1 at 3.00 Å) [distorted cuboctahedron]", "Ti4": "9 Ti at 2.72 to 3.40 Å, 2 Al at 2.80 Å and 1 Sb at 2.90 Å", "Al": "12 Ti at 2.80 to 2.95 Å [cuboctahedron]", "Sb": "9 Ti at 2.82 to 3.00 Å"}, "shortest_distances_of_other_pairs_Å": {"Sb–Sb": 3.61, "Al–Al": 3.88}, "lowest_mixture_of_other_formulas": [{"formula": "Ti3Sb", "space_group": "Pm-3n", "share_of_atoms": 0.545, "formation_energy_eV_per_atom": -0.444, "structure_is_from": "the Materials Project"}, {"formula": "Ti3Al", "space_group": "P6_3/mmc", "share_of_atoms": 0.273, "formation_energy_eV_per_atom": -0.296, "structure_is_from": "the Materials Project"}, {"formula": "Ti5AlSb2", "space_group": "I4/mcm", "share_of_atoms": 0.182, "formation_energy_eV_per_atom": -0.568, "structure_is_from": "OQMD"}], "energy_above_that_mixture_meV_per_atom": 71}, "structure": {"cell": {"a": 15.623, "b": 3.877, "c": 7.027, "beta": 110.88}, "sites": [["Ti", "4i", 0.0785, 0, 0.4465], ["Ti", "4i", 0.1738, 0, 0.9237], ["Ti", "4i", 0.359, 0, 0.7928], ["Ti", "4i", 0.4588, 0, 0.241], ["Al", "2a", 0, 0, 0], ["Sb", "4i", 0.2929, 0, 0.3363]], "relaxed_in": "r²SCAN", "before_relaxation": {"source": "a calculated one from the Alexandria database", "space_group": "C2/m", "cell": {"a": 15.356, "b": 3.946, "c": 6.966, "beta": 110.68}, "sites": [["Ti", "4i", 0.0806, 0, 0.4436], ["Ti", "4i", 0.1722, 0, 0.9189], ["Ti", "4i", 0.3624, 0, 0.8022], ["Ti", "4i", 0.4597, 0, 0.2378], ["Al", "2a", 0, 0, 0], ["Sb", "4i", 0.2903, 0, 0.3382]]}}, "notes_on_the_results": {"notes": ["In its magnetic order, a distortion strains the crystal by up to 0.3% and shifts atoms by up to 0.01 Å, which is averaged out in the structure that is given."]}, "run_times": {"relaxation_and_ground_state": ["The learned potential PET-MAD, first guess at the structure, which DFT may not use (11 atoms): 14 s on 4 vCPUs (AMD EPYC).", "r²SCAN single point (11 atoms, 48 k-points, spin-polarised): 94 s on 4 vCPUs (Intel Xeon).", "r²SCAN relaxation, 2 runs (spin-polarised): 35 s (11 atoms, 200 k-points, 8 steps) and 1.9 min (22 atoms, 120 k-points, 6 steps) on 16 vCPUs.", "r²SCAN single point (11 atoms, 200 k-points, light settings): 26 s on 4 vCPUs (Intel Xeon).", "r²SCAN single point, 31 runs (spin-polarised): from 11 s to 2.3 min (both of those: 11 atoms, 200 k-points, light settings) on 16 vCPUs, summing to 23 min.", "r²SCAN single point with band energies (22 atoms, 240 k-points, bands at 314 k-points, spin-polarised): 3.6 min on 16 vCPUs (Intel Xeon).", "r²SCAN single point with density of states (22 atoms, 48 k-points, 384-point k-mesh for the density of states, spin-polarised): 44 s on 16 vCPUs (Intel Xeon).", "r²SCAN+SOC single point with density of states (22 atoms, 48 k-points, 384-point k-mesh for the density of states): 7.3 min on 16 vCPUs (Intel Xeon).", "Together these used 10 vCPU-hours."]}}